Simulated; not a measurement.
{"formula": "Nb2O5", "space_group": "P1", "property": "point defect", "of": {"defect": "C on O's site", "site": ["O", "1a", 0.4386, 0.3228, 0.5587]}, "method": {"name": "HSE06 supercell at one k-point, with the atoms held where r²SCAN left them after a search in PBEsol, and corrected for its size", "program": "VASP 6.6.1, with our DFT code for the band gap and the permittivities, and pydefect 0.10.1 for the correction"}, "notes": ["Charges from +2 to −2 were calculated, in a supercell of 168 atoms whose images lie 11.4 Å apart. There, at one mean-value k-point, away from Γ, VASP relaxed 17 defect structures with PBEsol, and then, with r²SCAN, the best at each charge that the defect held. A relaxation stops, often at its first step in the second functional, once it is predicted to gain under 4 meV more in the first or 8 meV in the second, and that gain is counted. One that runs out of steps may have up to 50 meV left. The size correction (after Kumagai and Oba) uses a static permittivity of 25 to 42 by axis. Of three sites it is on the one that is lowest at a charge of −2, by 1.61 and 1.66 eV in PBEsol. Its other charges were started only there, and on another site its levels may differ. Of the 40 sites that O has, only three were calculated.", "VASP then ran HSE06 on six of the defect's structures and on the perfect cell, with the atoms held. Those are the states that were stable in r²SCAN or might become so, and the hybrid hasn't tested any other charge. The valence-band top is the perfect cell's highest level, moved by r²SCAN's step from its k-point to the true top, and the gap of 3.0 eV is HSE06's by our DFT code.", "Only the nearest neighbours are listed, so longer bonds may be left out.", "In such a compound of Nb, HSE06's gap may be too wide as well as too narrow, and the levels' depths err with it.", "The remaining notes are on the crystal's structure and ground state.", "The gap in r²SCAN is typically 20 to 30% too narrow, by our tests."], "caution": "Some of these results are doubtful; see the notes after them.", "values": {"host_band_gap_eV": 3.05, "stable_charges": null, "transition_levels": [{"charges": "+2/+1", "above_valence_band_eV": 1.34, "below_conduction_band_eV": 1.71}, {"charges": "+1/-1", "above_valence_band_eV": null, "below_conduction_band_eV": null}, {"charges": "-1/-2", "above_valence_band_eV": 1.73, "below_conduction_band_eV": 1.32}]}, "structure": {"cell": {"a": 3.809, "b": 14.487, "c": 15.202, "alpha": 104.89, "beta": 97.24, "gamma": 97.51}, "sites": [["Nb", "1a", 0, 0, 0], ["Nb", "1a", 0.008, 0.8072, 0.262], ["Nb", "1a", 0.0754, 0.6235, 0.5349], ["Nb", "1a", 0.1689, 0.0757, 0.2613], ["Nb", "1a", 0.2097, 0.8895, 0.5351], ["Nb", "1a", 0.3432, 0.1587, 0.5313], ["Nb", "1a", 0.423, 0.1159, 0.7341], ["Nb", "1a", 0.5553, 0.3851, 0.7303], ["Nb", "1a", 0.6019, 0.1988, 0.0042], ["Nb", "1a", 0.688, 0.651, 0.7304], ["Nb", "1a", 0.7101, 0.4674, 0.0036], ["Nb", "1a", 0.768, 0.2745, 0.2655], ["Nb", "1a", 0.8255, 0.9214, 0.733], ["Nb", "1a", 0.8357, 0.7285, -0.0005], ["Nb", "1a", 0.928, 0.5461, 0.266], ["Nb", "1a", 0.9405, 0.3532, 0.5325], ["O", "1a", 0.0117, 0.481, 0.5476], ["O", "1a", 0.0267, 0.3696, 0.6881], ["O", "1a", 0.0755, 0.1592, 0.9925], ["O", "1a", 0.0913, 0.0523, 0.1314], ["O", "1a", 0.1092, 0.9524, 0.2643], ["O", "1a", 0.1387, 0.871, 0.4155], ["O", "1a", 0.1511, 0.7612, 0.5462], ["O", "1a", 0.1703, 0.6519, 0.6942], ["O", "1a", 0.2131, 0.4517, 0.9858], ["O", "1a", 0.2555, 0.2392, 0.2746], ["O", "1a", 0.2619, 0.1178, 0.4089], ["O", "1a", 0.3082, 0.0476, 0.5731], ["O", "1a", 0.3274, 0.9517, 0.7067], ["O", "1a", 0.3563, 0.7397, 0.9881], ["O", "1a", 0.4061, 0.5345, 0.2771], ["O", "1a", 0.4386, 0.3228, 0.5587], ["O", "1a", 0.4579, 0.227, 0.6925], ["O", "1a", 0.5049, 0.1567, 0.8565], ["O", "1a", 0.5127, 0.0353, 0.9908], ["O", "1a", 0.5456, 0.8228, 0.2799], ["O", "1a", 0.5936, 0.6226, 0.571], ["O", "1a", 0.614, 0.5133, 0.7192], ["O", "1a", 0.6228, 0.4037, 0.85], ["O", "1a", 0.6622, 0.3221, 1.0011], ["O", "1a", 0.677, 0.2222, 0.134], ["O", "1a", 0.6936, 0.1153, 0.273], ["O", "1a", 0.7388, 0.905, 0.5773], ["O", "1a", 0.7534, 0.7935, 0.7177], ["O", "1a", 0.7692, 0.695, 0.8523], ["O", "1a", 0.7851, 0.5934, 0.9846], ["O", "1a", 0.8139, 0.5069, 0.1333], ["O", "1a", 0.8325, 0.3995, 0.2702], ["O", "1a", 0.8555, 0.3051, 0.4093], ["O", "1a", 0.869, 0.1975, 0.5442], ["O", "1a", 0.8972, 0.0771, 0.7213], ["O", "1a", 0.9118, 0.9694, 0.8561], ["O", "1a", 0.9329, 0.8749, 0.9952], ["O", "1a", 0.9397, 0.7677, 0.1322], ["O", "1a", 0.9814, 0.6812, 0.2809], ["O", "1a", 0.9927, 0.5796, 0.4129]], "relaxed_in": "r²SCAN", "starting_structure": "a calculated one from the Materials Project"}, "ground_state": {"method": "r²SCAN", "program": "our DFT code", "energy_above_hull_meV_per_atom": 0, "magnetic_order": "none"}, "notes_on_the_results": {"notes": ["The study in r²SCAN has these doubts. The closed shell at a charge of 0 came out unstable beside a stable open one, from whose structure it wasn't started. So a lower form or spin of it may have been missed, and its energy and levels aren't settled. That charge may be the lowest in mid-gap, so the energy there isn't settled. The hybrid ran only on its structures, so a level beside a charge of 0 isn't settled here either.", "As the Fermi level rises through the gap, the defect's charge seems to go from +2 to +1, then −1, then −2. (+2/+1) lies 1.34 eV above the valence-band top and 1.71 eV below the conduction-band bottom. (+1/−1) isn't settled, and came out 1.40 eV above the valence-band top and 1.65 eV below the conduction-band bottom. It takes more than one electron at once (negative U), and there the charge 0 lies 0.44 eV higher. (−1/−2) lies 1.73 eV above the valence-band top and 1.32 eV below the conduction-band bottom.", "Counting from the valence-band top, the study from r²SCAN's energies, in the same gap, has (+2/+1) at 1.29 eV; (+1/−1) at 1.35 eV; (−1/−2) at 1.76 eV. Not all of that study's levels are settled.", "At a charge of −2, it has 4 Nb at 1.99 to 2.40 Å, where O had 4 Nb at 2.02 to 2.49 Å. At a charge of −1, with one unpaired electron and 48% of the atoms' spin on one C, it has 3 Nb at 2.04 to 2.21 Å, where O had 3 Nb at 2.02 to 2.28 Å. At a charge of +1, with one unpaired electron and 47% of the atoms' spin on one C, it has 1 O at 1.40 Å and 2 Nb at 2.10 to 2.26 Å, where O had 3 Nb at 2.02 to 2.28 Å (of which 1 Nb is now 2.26 Å away), and lies 0.6 Å off the site. At a charge of +2, it has 1 O at 1.31 Å and 2 Nb at 2.10 to 2.27 Å, where O had 3 Nb at 2.02 to 2.28 Å (of which 1 Nb is now 2.57 Å away), and lies 0.9 Å off the site.", "At a charge of +2, HSE06 leaves a force of 0.8 eV/Å, net of any in the perfect cell, on an atom, so that state might gain up to some tenths of an eV by relaxing.", "Another form of this crystal is 4 meV per atom lower, so this one may be unstable to a distortion that this supercell can't hold."], "on_the_method": {"known_error": "Only two deep acceptors' levels were checked, which were 0.06 and 0.13 eV deeper than measured."}}, "run_times": {"this_property": ["Our DFT code, r²SCAN single point, 2 runs (56 atoms): 33 s (16 k-points) and 87 s (56 k-points) on 16 vCPUs (Intel Xeon).", "Our DFT code, HSE06 single point with band energies (56 atoms, 10 k-points, bands at 3 k-points): 11 min on 32 vCPUs (Intel Xeon).", "Our DFT code, r²SCAN single point with band energies (56 atoms, 24 k-points, bands at 4 k-points): 13 s on 16 vCPUs (AMD EPYC).", "Our DFT code, r²SCAN DFPT Γ-point phonons, permittivity and Born charges with their ground state (56 atoms, 24 k-points, further k-points of its own for the field's response): 20 min on 16 vCPUs (AMD EPYC).", "pydefect, finite-size charge corrections, 30 runs: 2 to 14 s each on 4 vCPUs, summing to 2.2 min.", "Its runs, timed or not, include those on the perfect crystal, and the semilocal search for the defect's structures."]}}